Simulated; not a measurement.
{"formula": "ZrSiO4", "space_group": "I4_1/a", "property": "relaxed structure and formation energy", "method": {"name": "r²SCAN", "program": "dft", "known_error": "On oxides and halides in our tests, it missed measured formation enthalpies by 0.07 eV per atom and volumes by 1% on average. Its competing phases and elements may have used one too. Put on one zero, their energies agreed within 0.13 meV per atom in nine of ten, but about one magnetic run in fifty ended in another state."}, "notes": ["A learned potential took the relaxation's first steps, and DFT finished it. No distortion of lower symmetry was looked for, except any that an order of spins or orbitals brings, so the crystal may be unstable against one.", "The hull is built from a list of measured and predicted phases of these elements, in the same method. Most of those were relaxed by a learned potential and then loosely by DFT, which in a few left the potential's cell as it was.", "In our tests the cohesive energies of 22 transition metals missed by 0.4 eV per atom on average, and a compound carries its elements' errors in proportion.", "The measured crystal that matches it was made under high pressure, and may be only metastable at normal pressure.", "The formation energy is relative to ω-Zr (lower in r²SCAN than its usual form), diamond Si and O₂ molecules.", "A real form can lie above another if it is made at high pressure or temperature. DFT can also misrank two forms, as r²SCAN puts rutile above anatase, and hcp Co above bcc.", "The gap in r²SCAN is typically 20 to 30% too narrow, by our tests."], "structure": {"origin_choice": 2, "cell": {"a": 4.739, "c": 10.534}, "sites": [["Zr", "4a", 0, 0.25, 0.125], ["Si", "4b", 0, 0.25, 0.625], ["O", "16f", 0.1569, 0.0087, 0.2977]], "relaxed_in": "r²SCAN", "before_relaxation": {"source": "a measured one from the Crystallography Open Database", "space_group": "I4_1/a", "origin_choice": 2, "cell": {"a": 4.734, "c": 10.51}, "sites": [["Zr", "4a", 0, 0.25, 0.125], ["Si", "4b", 0, 0.25, 0.625], ["O", "16f", 0.14, 0.03, 0.305]]}}, "values": {"formation_energy_eV_per_atom": -3.353, "energy_above_hull_meV_per_atom": 69, "cohesive_energy_eV_per_atom": 6.97, "band_gap_eV": 4.75, "gap_is_direct": false, "least_direct_gap_eV": 4.83, "density_g_per_cm3": 5.15, "volume_Å3_per_atom": 9.86, "magnetic_order": "none", "dimensions_of_bonding": 3, "is_polar": false, "nearest_neighbours_Å": {"Si–O": 1.65, "Zr–O": 2.15}, "neighbours": {"Zr": "8 O (4 at 2.15 and 4 at 2.27 Å) [ZrO₈ triangular dodecahedron]", "Si": "4 O at 1.65 Å [SiO₄ tetrahedron, angles 104 to 121°]", "O": "1 Si at 1.65 Å and 2 Zr at 2.15 and 2.27 Å"}, "shortest_distances_of_other_pairs_Å": {"Zr–Si": 3.35, "Zr–Zr": 3.54, "Si–Si": 3.54}, "lowest_mixture_of_other_formulas": [{"formula": "SiO2", "space_group": "P3_221", "share_of_atoms": 0.5, "formation_energy_eV_per_atom": -3.021, "structure_is_from": "the Materials Project"}, {"formula": "ZrO2", "space_group": "P2_1/c", "share_of_atoms": 0.5, "formation_energy_eV_per_atom": -3.742, "structure_is_from": "the Materials Project"}], "energy_above_that_mixture_meV_per_atom": 28}, "measured": ["Measured at an unlisted temperature: a = 4.734 Å and c = 10.510 Å (Kusaba et al., Journal of Physics and Chemistry of Solids 47, 675, 1986; COD 1549090). That crystal was made under high pressure. The relaxed volume is 0.4% larger. In the measured cell, the relaxed fractional coordinates put every atom within 0.15 Å of its measured place.", "Measured on ZrSiO4 (I41/amd): band gap 7.1 eV (estimate from synchrotron-excited luminescence spectra).", "Measured on ZrSiO4 (amorphous): band gap 6.0 eV.", "Measured: density 5.19 g/cm³ (scheelite type).", "Measured: density 5.16 g/cm³ (reidite, scheelite type).", "Measured on ZrSiO4 (zircon, I41/amd): formation enthalpy -2033.4 kJ/mol (298 K).", "Measured on ZrSiO4 (zircon, I41/amd): formation enthalpy -2033.4 kJ/mol.", "Measured: volume 9.81 Å³/atom (diffraction)."], "notes_on_the_results": {"notes": ["Through its 8 O, Zr shares edges with 4 Zr, and corners with 8 Si. Through its 4 O, Si shares corners with 8 Zr.", "The crystal lies 69 meV per atom above another structure of this formula, a measured one (COD 9005518) in space group I4_1/amd. That structure has a formation energy of −3.422 eV per atom and 10.9 Å³ per atom, and is listed with 12 atoms in its primitive cell. On its own mesh of k-points, that structure's gap is 5.2 eV in r²SCAN.", "The relaxed crystal is itself among the listed phases, one from the Materials Project, and the Materials Project or the COD lists a sample in its space group.", "No moments survive from a start with parallel spins.", "The band gap is indirect, from Γ to a point near k = (0.39, 0.39, 0.89). The least direct gap lies at Γ. Here k is in the reciprocal axes of the conventional cell."]}, "run_times": {"relaxation_and_ground_state": ["r²SCAN single point, 2 runs (12 atoms): 7 s (75 k-points, spin-polarised) and 10 s (432 k-points) on 4 vCPUs (Intel Xeon).", "r²SCAN relaxation (12 atoms, 75 k-points, 5 steps): 7 s on 4 vCPUs (Intel Xeon).", "r²SCAN single point with band energies, 2 runs (12 atoms, 75 k-points): 6 s (bands at 18 k-points) and 9 s (bands at 81 k-points) on 4 vCPUs (Intel Xeon).", "Together these used 2.6 vCPU-minutes."]}}